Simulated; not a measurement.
{"formula": "Y8RhPt5", "space_group": "I-4", "property": "electric field gradients and quadrupole couplings", "method": {"name": "r²SCAN", "program": "dft", "known_error": "These runs use's own PAW data, which differ from the ground state's."}, "notes": ["The gradients are for atoms at rest. Vzz is the tensor's principal value of largest size. A site's number counts its element's sites in the structure's order.", "Spin–orbit coupling is left out, which can move the gradients at and beside Pt. In our tests it moved some heavy elements' by next to nothing, and Bi's in Bi₂Se₃ by over half."], "caution": "Some of these results are doubtful; see the notes after them.", "structure": {"cell": {"a": 8.678, "c": 8.724}, "sites": [["Y", "8g", 0.0595, 0.3081, 0.9401], ["Y", "8g", 0.0643, 0.1869, 0.3128], ["Rh", "2a", 0, 0, 0], ["Pt", "2c", 0, 0.5, 0.25], ["Pt", "8g", 0.1249, 0.2487, 0.627]], "relaxed_in": "r²SCAN", "starting_structure": "a calculated one from the Alexandria database"}, "values": {"sites": {"Y1": {"Vzz_1e21_V_per_m2": -2.85, "asymmetry": 0.38}, "Y2": {"Vzz_1e21_V_per_m2": -2.93, "asymmetry": 0.05}, "Rh": {"Vzz_1e21_V_per_m2": -12.0, "asymmetry": 0.0}, "Pt1": {"Vzz_1e21_V_per_m2": -24.1, "asymmetry": 0.0, "Vzz_axis": "along c"}, "Pt2": {"Vzz_1e21_V_per_m2": -23.4, "asymmetry": 0.13, "Vzz_axis": "at right angles to c"}}}, "ground_state": {"method": "r²SCAN", "program": "dft", "energy_above_hull_meV_per_atom": 37, "magnetic_order": "none"}, "notes_on_the_results": {"notes": ["By Löwdin's projections in the DFT code, Pt1's d orbitals hold 9.06 electrons, and dxy + dx²−y² − (dxz + dyz)/2 − dz² is −0.04, with z along the axis of Vzz; Pt2's d orbitals hold 9.07 electrons, and dxy + dx²−y² − (dxz + dyz)/2 − dz² is −0.04, with z along the axis of Vzz. These counts move charge from anions to cations, so they compare only between sites with like neighbours, and to about 0.03 electron. A positive imbalance makes Vzz more positive, but uneven p orbitals, which aren't counted, often outweigh it.", "The gradient at Pt1 and Pt2 is what is left of large parts that cancel.", "At Y1, Y2 and Rh, a coarser mesh of k-points may change the gradient by up to a quarter, or by 0.04 × 10²¹ V/m² where it is small.", "We haven't compared a gradient at Pt1 and Pt2 with measurement, so the known error doesn't cover it."]}, "run_times": {"this_property": ["r²SCAN single point with electric field gradients (14 atoms, 576 k-points): 2.0 min on 4 vCPUs (Intel Xeon).", "r²SCAN single point with electric field gradients on a coarser k-mesh as a check (14 atoms, 256 k-points): 74 s on 4 vCPUs (Intel Xeon).", "r²SCAN single point (14 atoms, 256 k-points): 12 s on 16 vCPUs (AMD EPYC).", "Together these used 16 vCPU-minutes."]}}